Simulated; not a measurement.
{"material": "amorphous SiO₂/largely crystalline HfO₂ with an oxide layer of 75% Sr and 25% B", "family": "dipole layers between amorphous silica and largely crystalline hafnia", "design": {"dopant": "B", "codopant": "Sr", "share": 75}, "added_cations_1e14_per_cm2": {"B": 1.81, "Sr": 5.44}, "method": "Learned potentials made this structure. NEP89 quenched the two films, and PET-MAD relaxed them, and then, with every mass set to 25 u, melted the middle of the stack at 5000 K, held it at 3200 K for 4.5 ps, cooled it to 1400 K in 9 ps and then to 100 K, and relaxed it. r²SCAN at 500 eV (PAW, Γ point, dipole correction) then relaxed it for up to 12 steps, towards 0.12 eV/Å. Atoms tagged 0 stayed where the potentials put them, and those tagged 2 moved as one body. The undoped stacks' and crystalline oxides' values were calculated beforehand in the DFT code, with the same PAW files. A threshold shift is the vacuum step of a blank, which is the same stack with a layer of HfO₂, less this stack's.", "check_against_measurements": "This method missed its check: for six elements, differences between mean shifts were 0.32 V off, where 0.25 was allowed and predicting no change gives 0.44. That supports a large change's direction, and not its size. The other quantities are unchecked. No measured shift was compared for B. Measured with Sr alone, in other stacks: the most negative of five caps of unknown dose (Kirsch et al., Applied Physics Letters, 2008), whose shifts were 0.25 to 0.6 V in size (Sivasubramani et al., VLSI Symposium 2007).", "limits": "There is no silicon channel, gate metal or fixed charge, and the layer was put at the interface by hand. The potentials have no explicit long-range electrostatics. PET-MAD's energies favour large dipoles more than r²SCAN's do, so it probably exaggerates differences between layers. The slab's free faces can set its gap. The melt's height is fixed by an assumed volume for each oxide, which the added thickness mostly repeats.", "note": "This is one small glass. Its step scatters from glass to glass by 0.6 to 1.2 V, depending on the layer, so only the mean of many is a prediction. A state's shares are as the DFT code divides it among the atoms, and another division would give other shares.", "zero_of_the_shifts": "The blank only adds HfO₂ to HfO₂, which should shift nothing, yet its vacuum step lies 0.26 ± 0.05 V from that of the stack with no layer, for an unknown cause. So the zero of these shifts is unsure by about that much, and those from the blank were mostly more negative than the measured ones.", "threshold_shift_of_all_cells_V": {"mean": -0.932, "standard_error": 0.089, "cells": 127, "mean_from_the_stack_with_no_layer": -0.661}, "r2SCAN": {"vacuum_step_hafnia_less_silica_eV": -0.795, "slab_gap_eV": 4.421, "highest_filled_state_shares": {"Si": 0.01, "O": 0.93, "Hf": 0.01, "Sr": 0.04, "B": 0.01}, "lowest_empty_state_shares": {"Si": 0.0, "O": 0.4, "Hf": 0.6, "Sr": 0.0, "B": 0.0}, "threshold_shift_V": -0.472, "largest_force_left_eV_per_angstrom": 0.074, "dopants": {"B": {"effective_coordination_number": 2.94, "oxygen_bond_angstrom": 1.375, "share_of_its_oxygens_on_Si": 0.17, "share_of_its_oxygens_on_Hf": 0.5}, "Sr": {"effective_coordination_number": 5.27, "oxygen_bond_angstrom": 2.525, "share_of_its_oxygens_on_Si": 0.38, "share_of_its_oxygens_on_Hf": 0.58}}, "Si_O_Si_bridges": 44, "oxygens_on_one_Si": 8, "O_O_bonds": 0}, "structure_from_the_learned_potentials": {"cell_angstrom": [10.5, 10.5, 29.0], "elements": "Si O Si O O O O O O Si O O Si O O O Si O O O Si O O O Si O O O O O Si O Si Si Si Si Si Si O O O O O Si Si O O O Si O O Si O Si Si O O Si O Si O O O O Si O O O O O Si O O O O Hf O O O O Hf O O Hf O Hf Hf O O O O O Hf O Hf O Hf O Hf Hf Hf O Hf O Hf O Hf O Hf O O Hf O O Hf O Hf O O O O O O Hf Hf Hf Hf O O O O Hf O O O O O O O O O Hf O O Sr O B Sr O O O O O Sr Sr Sr O Sr B O O", "tags": "11010110011110111000000011111010111100011100100100101001100110111001000112222112122212121111211211121212221122211211221112111221122222221111221211111111111111111", "positions_angstrom": [[10.279, 2.197, 12.817], [8.734, 2.809, 12.686], [9.562, 9.841, 6.497], [1.386, 5.234, 10.894], [8.583, 8.67, 5.889], [0.907, 3.392, 12.481], [10.413, 1.288, 11.457], [3.155, 3.699, 8.052], [9.185, 4.072, 5.792], [5.606, 7.277, 16.563], [1.116, 10.067, 9.811], [10.124, 9.351, 12.035], [7.386, 7.993, 9.743], [2.905, 9.26, 7.784], [3.575, 9.308, 10.336], [5.488, 3.216, 9.829], [2.34, 9.082, 9.326], [1.441, 1.63, 7.488], [7.373, 2.01, 5.971], [2.531, 6.176, 7.502], [7.741, 3.559, 6.423], [5.068, 5.57, 7.782], [2.299, 7.861, 5.561], [6.284, 1.317, 8.243], [0.718, 10.394, 11.356], [1.503, 2.871, 9.833], [7.962, 6.665, 10.604], [3.458, 3.491, 11.607], [7.796, 0.378, 12.377], [8.574, 0.166, 7.514], [8.494, 9.475, 11.852], [7.752, 3.458, 8.079], [3.696, 10.204, 11.702], [6.821, 2.582, 9.103], [4.782, 2.604, 11.169], [7.593, 1.942, 11.926], [7.122, 0.737, 6.986], [2.515, 6.272, 5.884], [0.587, 4.054, 7.507], [2.114, 0.009, 12.19], [6.06, 2.572, 12.294], [3.606, 5.759, 9.867], [2.121, 0.061, 5.583], [1.067, 1.28, 5.919], [6.872, 7.113, 11.834], [4.037, 5.784, 5.407], [10.129, 0.573, 5.584], [1.748, 7.588, 9.581], [3.575, 5.255, 8.336], [0.416, 9.106, 7.008], [4.902, 6.003, 15.885], [7.108, 8.424, 6.588], [6.065, 6.175, 12.808], [5.492, 5.781, 6.221], [1.964, 9.177, 6.458], [8.228, 9.304, 10.249], [4.292, 1.102, 11.054], [1.657, 3.068, 8.224], [7.347, 8.009, 8.147], [1.852, 3.697, 11.182], [6.017, 7.975, 10.673], [6.373, 9.893, 6.428], [7.148, 7.621, 16.012], [2.517, 7.158, 12.076], [2.383, 6.537, 10.633], [0.985, 2.749, 5.209], [1.237, 5.369, 5.336], [7.751, 2.094, 10.33], [6.233, 7.219, 5.955], [6.572, 4.59, 5.895], [0.334, 4.105, 5.907], [7.787, 8.245, 12.675], [7.839, 4.446, 19.708], [2.41, 8.252, 21.97], [0.648, 3.318, 23.785], [4.159, 7.138, 22.257], [5.905, 5.731, 21.771], [0.754, 9.732, 19.395], [4.061, 9.631, 19.664], [7.664, 0.511, 23.722], [7.718, 8.389, 18.573], [4.155, 3.322, 23.784], [0.654, 0.509, 23.728], [4.153, 1.887, 22.259], [6.034, 6.9, 18.101], [0.659, 7.135, 22.263], [7.561, 2.874, 18.435], [7.651, 3.321, 23.781], [9.481, 1.947, 18.196], [3.993, 3.303, 16.147], [0.646, 6.883, 20.13], [9.154, 6.847, 17.996], [9.402, 4.471, 23.358], [4.186, 1.684, 20.042], [5.977, 5.602, 19.652], [2.398, 0.474, 21.773], [9.491, 0.325, 19.558], [4.487, 9.683, 12.951], [5.824, 0.14, 19.657], [2.401, 4.47, 23.358], [2.441, 0.237, 19.718], [5.903, 3.002, 21.963], [9.425, 5.738, 19.701], [4.152, 5.762, 23.725], [0.649, 1.884, 22.256], [4.166, 8.57, 23.785], [8.651, 6.266, 16.098], [1.214, 3.609, 16.495], [5.904, 4.472, 23.352], [7.659, 8.571, 23.783], [5.91, 8.254, 21.962], [2.75, 4.931, 16.318], [2.531, 5.544, 14.533], [9.402, 5.731, 21.778], [2.282, 5.697, 19.564], [7.99, 4.673, 14.919], [9.412, 9.723, 23.354], [9.413, 8.252, 21.97], [2.854, 3.932, 18.694], [4.74, 8.581, 16.077], [4.346, 0.447, 16.239], [0.664, 8.567, 23.791], [2.497, 9.447, 16.099], [4.223, 2.508, 18.001], [0.843, 2.844, 18.31], [7.655, 1.887, 22.252], [5.912, 9.72, 23.354], [7.67, 1.686, 20.089], [6.226, 9.488, 18.026], [5.907, 0.478, 21.771], [7.65, 5.763, 23.73], [7.659, 7.138, 22.258], [4.156, 0.511, 23.727], [2.4, 2.999, 21.973], [9.408, 0.477, 21.767], [2.396, 5.726, 21.775], [2.268, 6.384, 17.694], [5.643, 3.981, 18.528], [4.136, 6.38, 20.085], [7.631, 6.937, 20.146], [0.653, 5.76, 23.735], [2.411, 9.72, 23.359], [0.719, 1.695, 20.14], [9.402, 3.005, 21.965], [0.744, 8.317, 17.324], [8.616, 4.35, 17.119], [8.035, 3.784, 15.976], [5.634, 4.247, 14.303], [2.353, 1.423, 17.996], [7.354, 2.637, 16.126], [7.74, 9.653, 20.096], [6.025, 1.508, 18.103], [0.418, 4.466, 19.375], [0.628, 6.065, 13.27], [6.708, 0.149, 15.991], [4.063, 7.494, 13.789], [10.2, 6.95, 15.314], [2.166, 1.348, 15.279], [3.814, 9.692, 16.206], [9.078, 9.67, 17.863], [0.09, 1.513, 14.182]]}, "structure_after_r2SCAN": {"cell_angstrom": [10.5, 10.5, 29.0], "elements": "Si O Si O O O O O O Si O O Si O O O Si O O O Si O O O Si O O O O O Si O Si Si Si Si Si Si O O O O O Si Si O O O Si O O Si O Si Si O O Si O Si O O O O Si O O O O O Si O O O O Hf O O O O Hf O O Hf O Hf Hf O O O O O Hf O Hf O Hf O Hf Hf Hf O Hf O Hf O Hf O Hf O O Hf O O Hf O Hf O O O O O O Hf Hf Hf Hf O O O O Hf O O O O O O O O O Hf O O Sr O B Sr O O O O O Sr Sr Sr O Sr B O O", "tags": "11010110011110111000000011111010111100011100100100101001100110111001000112222112122212121111211211121212221122211211221112111221122222221111221211111111111111111", "positions_angstrom": [[10.323, 2.24, 12.841], [8.755, 2.816, 12.707], [9.562, 9.841, 6.497], [1.413, 5.267, 10.887], [8.583, 8.67, 5.889], [0.939, 3.44, 12.48], [10.442, 1.344, 11.47], [3.155, 3.699, 8.052], [9.185, 4.072, 5.792], [5.937, 7.474, 16.458], [1.122, 10.103, 9.795], [10.162, 9.412, 12.02], [7.411, 8.042, 9.736], [2.905, 9.26, 7.784], [3.59, 9.356, 10.305], [5.518, 3.264, 9.818], [2.342, 9.108, 9.325], [1.441, 1.63, 7.488], [7.373, 2.01, 5.971], [2.531, 6.176, 7.502], [7.741, 3.559, 6.423], [5.068, 5.57, 7.782], [2.299, 7.861, 5.561], [6.284, 1.317, 8.243], [0.748, 10.453, 11.341], [1.503, 2.896, 9.832], [7.988, 6.712, 10.573], [3.474, 3.52, 11.593], [7.827, 0.407, 12.369], [8.574, 0.166, 7.514], [8.536, 9.514, 11.83], [7.752, 3.458, 8.079], [3.732, 10.278, 11.647], [6.827, 2.585, 9.101], [4.81, 2.656, 11.159], [7.622, 1.964, 11.913], [7.122, 0.737, 6.986], [2.515, 6.272, 5.884], [0.587, 4.054, 7.507], [2.157, 0.086, 12.144], [6.093, 2.603, 12.281], [3.621, 5.776, 9.858], [2.121, 0.061, 5.583], [1.067, 1.28, 5.919], [6.921, 7.162, 11.811], [4.037, 5.784, 5.407], [10.129, 0.573, 5.584], [1.756, 7.614, 9.58], [3.575, 5.255, 8.336], [0.416, 9.106, 7.008], [5.202, 6.182, 15.832], [7.108, 8.424, 6.588], [6.117, 6.221, 12.774], [5.492, 5.781, 6.221], [1.964, 9.177, 6.458], [8.265, 9.35, 10.226], [4.318, 1.164, 10.974], [1.657, 3.068, 8.224], [7.347, 8.009, 8.147], [1.874, 3.729, 11.17], [6.052, 8.041, 10.674], [6.373, 9.893, 6.428], [7.455, 7.817, 15.859], [2.584, 7.2, 12.056], [2.41, 6.569, 10.628], [0.985, 2.749, 5.209], [1.237, 5.369, 5.336], [7.773, 2.105, 10.318], [6.233, 7.219, 5.955], [6.572, 4.59, 5.895], [0.334, 4.105, 5.907], [7.839, 8.286, 12.651], [8.24, 4.677, 19.576], [2.809, 8.467, 21.866], [1.046, 3.534, 23.681], [4.558, 7.353, 22.152], [6.304, 5.947, 21.667], [1.14, 9.967, 19.27], [4.447, 9.868, 19.564], [8.062, 0.727, 23.618], [8.088, 8.625, 18.487], [4.554, 3.538, 23.679], [1.053, 0.724, 23.624], [4.552, 2.102, 22.154], [6.432, 7.106, 17.984], [1.058, 7.35, 22.159], [7.939, 3.108, 18.324], [8.05, 3.536, 23.677], [9.861, 2.168, 18.101], [4.341, 3.484, 16.052], [1.035, 7.114, 20.027], [9.517, 7.081, 17.895], [9.801, 4.686, 23.254], [4.575, 1.912, 19.936], [6.376, 5.83, 19.551], [2.797, 0.69, 21.669], [9.871, 0.549, 19.451], [4.555, 9.792, 12.881], [6.206, 0.377, 19.552], [2.8, 4.685, 23.254], [2.823, 0.463, 19.614], [6.302, 3.218, 21.859], [9.821, 5.974, 19.603], [4.551, 5.977, 23.62], [1.048, 2.1, 22.152], [4.564, 8.785, 23.681], [8.972, 6.505, 16.02], [1.559, 3.796, 16.404], [6.303, 4.687, 23.248], [8.058, 8.786, 23.679], [6.309, 8.47, 21.857], [3.108, 5.12, 16.267], [2.768, 5.684, 14.493], [9.801, 5.946, 21.673], [2.664, 5.936, 19.459], [8.423, 4.905, 14.784], [9.811, 9.938, 23.25], [9.812, 8.468, 21.865], [3.23, 4.172, 18.573], [5.045, 8.754, 15.999], [4.688, 0.631, 16.038], [1.063, 8.783, 23.686], [2.825, 9.647, 15.887], [4.603, 2.739, 17.914], [1.219, 3.062, 18.226], [8.054, 2.102, 22.148], [6.311, 9.935, 23.249], [8.046, 1.914, 19.973], [6.589, 9.707, 17.931], [6.306, 0.693, 21.667], [8.049, 5.979, 23.626], [8.058, 7.353, 22.153], [4.555, 0.727, 23.622], [2.799, 3.214, 21.869], [9.807, 0.693, 21.662], [2.794, 5.942, 21.671], [2.605, 6.612, 17.591], [6.024, 4.207, 18.436], [4.532, 6.595, 19.969], [8.019, 7.163, 20.046], [1.052, 5.975, 23.631], [2.81, 9.936, 23.254], [1.114, 1.916, 20.037], [9.8, 3.22, 21.86], [1.095, 8.553, 17.182], [9.007, 4.562, 16.998], [8.44, 4.012, 15.845], [6.005, 4.348, 14.315], [2.744, 1.644, 17.889], [7.703, 2.893, 15.983], [8.126, 9.879, 20.006], [6.404, 1.73, 17.974], [0.804, 4.701, 19.263], [0.79, 6.046, 13.309], [7.069, 0.365, 15.9], [4.172, 7.62, 13.764], [10.492, 7.219, 15.225], [2.44, 1.547, 15.184], [4.146, 9.888, 16.028], [9.439, 9.905, 17.758], [0.193, 1.591, 14.21]]}, "run_times": ["melt and quench of 2 cells with the learned potential PET-MAD, 64 runs (161 atoms): 2,542 to 6,473 s each on 4 vCPUs (AMD EPYC, Intel Xeon).", "r²SCAN relaxation, 127 runs (161 atoms): 115 to 875 s each on 16 vCPUs (AMD EPYC, Intel Xeon).", "HSE06 single point, 4 runs (161 atoms): 391 to 465 s each on 16 vCPUs (AMD EPYC)."]}